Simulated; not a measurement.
{"formula": "Na3Cd2TcO6", "space_group": "C2/m", "property": "refractive index and optical absorption", "method": {"name": "r²SCAN by independent particles, moved to HSE06's gap, without excitons, local fields, phonons or spin–orbit coupling", "program": "dft", "known_error": "We have no test on magnets, and in our tests on 54 other crystals with direct gaps over 1.2 eV, it missed the refractive index measured below the gap by 3% on average."}, "notes": ["The onsets share the error of HSE06's gap. In our one test on a magnet of a 4d or 5d metal HSE06's gap was about 2 eV wider than the measured one, and in 44 magnetic insulators of 3d metals it missed by 0.7 eV on average.", "The remaining notes are on the crystal's structure and ground state.", "r²SCAN can choose the wrong magnetic order, or give one to a crystal that really has none."], "caution": "Some of these results are doubtful; see the notes after them.", "structure": {"cell": {"a": 5.667, "b": 9.784, "c": 5.681, "beta": 110.15}, "sites": [["Na", "2a", 0, 0, 0], ["Na", "4g", 0, 0.3317, 0], ["Cd", "4h", 0, 0.1682, 0.5], ["Tc", "2d", 0, 0.5, 0.5], ["O", "4i", 0.2834, 0, 0.7054], ["O", "8j", 0.2168, 0.3543, 0.7173]], "relaxed_in": "r²SCAN", "starting_structure": "a calculated one from the Alexandria database"}, "values": {"refractive_index_at_long_wavelengths": 2.44, "electronic_permittivity": 6.11, "refractive_index_at_589_nm": 1.3, "refractive_index_at_589_nm_by_polarisation": {"at 31° from b": 0.07, "nearly perpendicular to the ab plane": 1.67, "at 32° from a": 2.16}, "birefringence_at_long_wavelengths": 0.879, "birefringence_at_589_nm": 2.083, "abbe_number": null, "onset_of_direct_absorption_at_1_per_μm_eV": 1.71, "onset_above_band_gap_eV": 0.09, "onset_of_direct_absorption_at_10_per_μm_eV": 1.73, "direct_absorption_at_589_nm_per_μm": null, "efficiency_of_an_ideal_solar_cell_0.5_μm_thick_by_direct_absorption_percent": 19.9}, "ground_state": {"method": "r²SCAN", "program": "dft", "energy_above_hull_meV_per_atom": 29, "magnetic_order": "antiferromagnetic"}, "notes_on_the_results": {"notes": ["Every transition is moved up by 1.32 eV, which makes the least direct gap 1.71 eV, as in HSE06. The band gap in HSE06 is 1.62 eV, and without phonons nothing is absorbed between the two.", "The transition across r²SCAN's least direct gap is weak: its Kane energy 2|p|²/m is 0.10 eV, as a mean over polarisations. No transition at that point up to 3.0 eV higher has a mean Kane energy of 1 eV. But absorption is strong just above that gap, so the transition across the least direct gap doesn't describe the edge.", "The polarisations' onsets lie close together: their spread, from where one reaches 1 per μm to where all do, is 0.02 eV.", "Up to 9 eV, the mean ε₂, smoothed by 0.1 eV, has 5 peaks, of which the lowest in energy and the most prominent are 15 at 1.8 eV, 3.2 at 2.8 eV, 3.6 at 5.2 eV and 5.6 at 8.0 eV.", "Light of 589 nm lies above the direct gap, so the index there is the real part of a complex one, which we haven't tested and which can change fast with the wavelength. The mean index doesn't rise from 656 nm to 486, where it is 2.71 and 2.26, so it has no Abbe number.", "The mean indices, the absorption, its onsets and the efficiency are from n and k averaged over the three principal polarisations, whose permittivities are the eigenvalues of the complex tensor. The electronic permittivity is the mean of those eigenvalues in the static limit, and so needn't be the mean index squared. At 589 nm the three polarisations have indices of 0.07, 1.67 and 2.16, and coefficients 4πk/λ of 69, 0.41 and 1.3 per μm. Where the polarisations differ much, a real film or powder can be far from their mean, depending on its grains' size and orientation. For the first polarisation, ε₁ is negative, and a flat face would reflect 97% of the light, so the coefficient says how fast light dies away inside the crystal, and not how much of a beam is absorbed. No mean absorption is given at that wavelength, since at least one polarisation both absorbs and has a negative ε₁, with a reflectance of over 90%, so its coefficient is no fair measure of its absorption. Strong transitions at lower photon energies push at least one polarisation's ε₁ near or below zero there. Local fields and those transitions' lifetimes would move and weaken that resonance, so the values at this wavelength are only rough.", "Sunlight (AM1.5G) offers 24.8 mA/cm² above the band gap of 1.62 eV, of which a film 500 nm thick on a mirror, with no reflection at its front, absorbs 16.4 by direct transitions. With only the radiative loss of a perfect absorber with that gap, a film's efficiency would be 19.9%. That is as uncertain as the absorption near the edge.", "At photon energies where a polarisation has a negative ε₁ and an ε₂ under 0.05, it reflects light and hardly absorbs it, so its k counts as zero in the absorption, the onsets and the efficiency. That holds for a uniform film, and for these smeared lines, which have no far tails. Lines with tails could absorb much of that light, and so could a film of very fine grains, unless all three ε₁ are negative. Counting that k would raise the efficiency from 19.9 to 25.0%.", "The shift exceeds the gap that it corrects, so the strength of the absorption near the edge is uncertain. Where that absorption is strong, the index is uncertain too, even at long wavelengths. In a magnet one shift for all transitions is crude, and those within an ion's own shell, which colour many such crystals, are missing. Its magnetic order, with its orbitals, has less symmetry than the given structure, and so adds to any difference between polarisations. Domains, or warmth, would average that part out.", "HSE06 can hold up moments and open a false gap in a compound of a 4d or 5d metal that is really a metal, as many ruthenates and molybdates are.", "The remaining notes are on the crystal's structure and ground state.", "In its magnetic order, a distortion strains the crystal by up to 0.3% and shifts atoms by up to 0.04 Å, which is averaged out in the structure that is given.", "Without a U, the gap in r²SCAN of a compound with moments on an open d shell can be several times too narrow."]}, "run_times": {"this_property": ["HSE06 single point with band energies (24 atoms, 32 k-points, bands at 10 k-points, spin-polarised): 2.6 min on 16 vCPUs (Intel Xeon).", "r²SCAN single point with independent-particle optics (24 atoms, 144 k-points, 195 bands, k·p interpolation between the k-points, spin-polarised): 2.1 min on 16 vCPUs (Intel Xeon).", "r²SCAN single point with independent-particle optics (24 atoms, 144 k-points, 1 k-point for the optics, 38 empty bands, spin-polarised): 2.2 min on 16 vCPUs (Intel Xeon).", "Together these used 1.9 vCPU-hours."]}}